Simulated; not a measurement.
{"formula": "Bi2FeF8", "space_group": "C2/m", "property": "band gap", "method": {"name": "HSE06, without phonons or spin–orbit coupling, but for the values that name the coupling", "program": "dft", "known_error": "In our tests on 44 magnetic insulators of 3d metals, HSE06 missed the measured gap, mostly an edge of absorption, by 0.7 eV on average, and was usually too wide."}, "notes": ["Whether the gap is direct is judged in the zone of the magnetic cell, which is twice as large as the crystal's primitive cell and folds its bands.", "Excitations within a partly filled d shell can absorb light far below this gap.", "That is with the moments along c, and is only an estimate, since a magnet's band edges may be other states in the two methods.", "The remaining notes are on the crystal's structure and ground state.", "r²SCAN+U+rVV10 can choose the wrong magnetic order, or give one to a crystal that really has none."], "caution": "The crystal's structure or ground state is in some doubt; see the notes after the results.", "structure": {"cell": {"a": 13.512, "b": 3.991, "c": 5.222, "beta": 111.87}, "sites": [["Bi", "4i", 0.3396, 0, 0.3418], ["Fe", "2a", 0, 0, 0], ["F", "4i", 0.0932, 0, 0.4172], ["F", "4i", 0.1501, 0, 0.947], ["F", "4i", 0.2883, 0, 0.7027], ["F", "4i", 0.4911, 0, 0.2335]], "relaxed_in": "r²SCAN+U+rVV10 (U = 2.5 eV on Fe)", "starting_structure": "a calculated one from the Alexandria database"}, "values": {"band_gap_eV": 3.35, "gap_type": "direct", "least_direct_gap_eV": 3.35, "band_gap_with_spin_orbit_eV": 2.7, "sizes_of_the_largest_moments_within_atomic_spheres_μB": {"Fe": 3.52}}, "ground_state": {"method": "r²SCAN+U+rVV10", "program": "dft", "energy_above_hull_meV_per_atom": 50, "band_gap_eV": 2.89, "band_gap_with_spin_orbit_eV": 2.24, "magnetic_order": "antiferromagnetic"}, "notes_on_the_results": {"notes": ["The gap with spin–orbit coupling is HSE06's, less the 0.65 eV that the coupling takes from the gap in r²SCAN+U+rVV10 on this structure.", "The remaining notes are on the crystal's structure and ground state.", "The crystal's relaxation moved far from the starting structure.", "The crystal's strongest bonds, judged by their lengths, formed layers before its relaxation, and now form a three-dimensional network.", "Another structure of this formula, one built by analogy with a form of FeSb₂F₈, in space group C2/m too but with its atoms arranged differently, lies 12 meV per atom below the crystal.", "Against the structure on which the magnetic orders were first compared, the lowest one's relaxation strains the crystal by up to 2.6% and shifts atoms by up to 0.08 Å."]}, "run_times": {"this_property": ["HSE06 single point with band energies, 2 runs (22 atoms, 36 k-points, bands at 6 k-points, spin-polarised): 42 to 45 s each on 16 vCPUs (AMD EPYC).", "PBEsol+U single point, 2 runs (22 atoms, 12 k-points, spin-polarised): 7 to 13 s each on 4 vCPUs (Intel Xeon).", "PBEsol+U search for the lowest filling of the orbitals (22 atoms, 12 k-points, spin-polarised, light settings): 20 s on 4 vCPUs (Intel Xeon).", "Together these used 26 vCPU-minutes."]}}